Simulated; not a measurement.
{"formula": "C10H10AgF6N4PS", "space_group": "P2_12_12", "property": "orbital make-up of the electronic states", "method": {"name": "r²SCAN+rVV10, with Löwdin's projections of the states", "program": "our DFT code", "known_error": "In our tests on 61 crystals, our DFT code and VASP agreed within 0.05 eV on a centre and 1 point on a share nine times in ten, but another choice of orbitals often changes a share by 10 to 60% of itself, and typically moves a centre by 0.1 eV, or by 0.3 for an early metal's d and 0.7 for a metal's p."}, "notes": ["Our DFT code projects the states on free atoms' orbitals, made orthogonal by Löwdin's method, and our own script averages over energy, so counts and shares are approximate.", "A shell's centre is the mean energy of the middle 80% of its filled states, over all its element's atoms, and its marks are the means around their 10% and 90% points. Its count includes its share of the bonds, so a formally empty shell has one too.", "What a shell has below the lowest energy that is counted, as in the 2s bands of N, O and F, is left out, so its count can be short.", "Energies are from the valence-band top, and states are counted down to −12 eV. A shell may have gaps between its marks, so its centre is a mean and needn't be a level. Weight in a distant band can pull a mark far out, and the centre too.", "The shares of the highest filled and the lowest empty state are means over any states that are degenerate with them. Those within 0.3 eV can differ, since a flatter band nearby can outweigh that state.", "The rest of the states lies in shells that aren't named, such as most elements' outer s, or in no orbital, as between the atoms. Most metals' empty p shells aren't projected on, so their neighbours' counts and shares take in part of that weight.", "The remaining notes are on the crystal's structure and ground state.", "r²SCAN+rVV10 puts Cu's and Ag's filled d levels too high, so such a compound's gap is typically 0.6 to 1.1 eV too narrow, and can close."], "values": {"filled_shells": {"Ag 4d": {"electrons_per_atom": 9.9, "centre_eV": -1.45, "lower_mark_eV": -3.4, "upper_mark_eV": -0.2}, "C 2p": {"electrons_per_atom": 2.6, "centre_eV": -5.56, "lower_mark_eV": -9.1, "upper_mark_eV": -2.1}, "P 3p": {"electrons_per_atom": 0.8, "centre_eV": -8.3, "lower_mark_eV": -8.5, "upper_mark_eV": -7.9}, "N 2p": {"electrons_per_atom": 3.5, "centre_eV": -4.52, "lower_mark_eV": -9.2, "upper_mark_eV": -1.1}, "H 1s": {"electrons_per_atom": 0.7, "centre_eV": -6.1, "lower_mark_eV": -9.7, "upper_mark_eV": -3.1}, "S 3p": {"electrons_per_atom": 3.9, "centre_eV": -2.3, "lower_mark_eV": -6.3, "upper_mark_eV": -0.2}, "F 2p": {"electrons_per_atom": 5.6, "centre_eV": -5.17, "lower_mark_eV": -8.5, "upper_mark_eV": -3.2}}, "shares_within_0.3_eV_of_the_valence_band_top_percent": {"Ag 4d": 40, "N 2p": 25, "S 3p": 19, "C 2p": 7, "H 1s": 2, "the rest": 7}, "shares_within_0.3_eV_of_the_conduction_band_bottom_percent": {"C 2p": 56, "N 2p": 30, "S 3p": 6, "H 1s": 2, "Ag 4d": 1, "the rest": 5}, "shares_of_the_highest_filled_state_percent": {"Ag 4d": 51, "N 2p": 34, "C 2p": 5, "H 1s": 1, "the rest": 10}, "shares_of_the_lowest_empty_state_percent": {"C 2p": 55, "N 2p": 31, "S 3p": 6, "Ag 4d": 1, "H 1s": 1, "the rest": 6}}, "structure": {"cell": {"a": 7.817, "b": 8.846, "c": 9.827}, "sites": [["Ag", "2a", 0, 0, 0.0075], ["C", "4c", 0.0527, 0.2342, 0.2581], ["C", "4c", 0.1363, 0.3464, 0.3293], ["C", "4c", 0.1619, 0.0685, 0.675], ["C", "4c", 0.1827, 0.3097, 0.0628], ["C", "4c", 0.2444, 0.4421, 0.2569], ["P", "2b", 0, 0.5, 0.7258], ["N", "4c", 0.0749, 0.2155, 0.1236], ["N", "4c", 0.2323, 0.9222, 0.8772], ["H", "4c", 0.0346, 0.843, 0.308], ["H", "4c", 0.1045, 0.1449, 0.7493], ["H", "4c", 0.1177, 0.3599, 0.4377], ["H", "4c", 0.2046, 0.2943, 0.9549], ["H", "4c", 0.2488, 0.1333, 0.6103], ["S", "2a", 0, 0, 0.5577], ["F", "4c", 0.058, 0.6186, 0.8417], ["F", "4c", 0.0594, 0.6181, 0.6092], ["F", "4c", 0.1903, 0.4267, 0.7256]], "relaxed_in": "r²SCAN+rVV10", "starting_structure": "a measured one from the Crystallography Open Database"}, "ground_state": {"method": "r²SCAN+rVV10", "program": "our DFT code", "energy_above_hull_meV_per_atom": 210, "magnetic_order": "none"}, "run_times": {"this_property": ["Our DFT code, r²SCAN+rVV10 single point with density of states (66 atoms, 36 k-points, 294-point k-mesh for the density of states): 3.0 min on 16 vCPUs (AMD EPYC)."]}}